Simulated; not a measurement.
{"formula": "Al2GeSe4", "space_group": "Cccm", "property": "electric field gradients and quadrupole couplings", "method": {"name": "r²SCAN", "program": "dft", "known_error": "In our tests on 74 crystals, 83 quadrupole couplings of various elements lay typically 10% from the measured ones, and within 25% four times in five, though small ones can be far off."}, "notes": ["The gradients are for atoms at rest. Vzz is the tensor's principal value of largest size. A coupling is the size of eQVzz/h, for the isotope's tabulated quadrupole moment Q (Stone, IAEA, INDC(NDS)-0833, 2021). A site's number counts its element's sites in the structure's order.", "The remaining notes are on the crystal's structure and ground state.", "The gap in r²SCAN is typically 20 to 30% too narrow, by our tests."], "structure": {"cell": {"a": 6.233, "b": 10.44, "c": 10.396}, "sites": [["Al", "8l", 0.0016, 0.2633, 0], ["Ge", "4a", 0, 0, 0.25], ["Se", "8k", 0.25, 0.25, 0.1757], ["Se", "8l", 0.2282, 0.9239, 0]], "relaxed_in": "r²SCAN", "starting_structure": "a guess, made by putting other elements into another crystal's structure, and relaxing or resizing it with learned potentials"}, "values": {"sites": {"Al": {"Vzz_1e21_V_per_m2": -0.97, "asymmetry": 0.53, "Vzz_axis": "at 28° to its shortest bond (to Se)", "isotope": "27Al", "quadrupole_coupling_size_MHz": 3.43, "highest_NQR_line_MHz": 0.978}, "Ge": {"Vzz_1e21_V_per_m2": -1.74, "asymmetry": 0.49, "isotope": "73Ge", "quadrupole_coupling_size_MHz": 8.24, "highest_NQR_line_MHz": 1.35}, "Se1": {"Vzz_1e21_V_per_m2": 7.39, "asymmetry": 0.55}, "Se2": {"Vzz_1e21_V_per_m2": 6.22, "asymmetry": 0.06}}}, "ground_state": {"method": "r²SCAN", "program": "dft", "energy_above_hull_meV_per_atom": 119, "magnetic_order": "none"}, "notes_on_the_results": {"notes": ["By Löwdin's projections, Al's p orbital along the axis of Vzz holds 0.56 electrons, and the two across it 0.55 each on average. These counts move charge from anions to cations, so they compare only between sites with like neighbours, and to about 0.03 electron. In our tests an imbalance of under 0.2 electron followed the gradient poorly."]}, "run_times": {"this_property": ["r²SCAN single point with electric field gradients (14 atoms, 108 k-points): 16 s on 4 vCPUs (AMD EPYC).", "r²SCAN single point (14 atoms, 108 k-points): 30 s on 4 vCPUs (AMD EPYC).", "Together these used 3.1 vCPU-minutes."]}}